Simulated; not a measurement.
{"formula": "HgInAsSe", "space_group": "R3m", "property": "Seebeck coefficient against doping and temperature", "of": {"carriers": "holes"}, "method": {"name": "Boltzmann equation at a constant relaxation time, on HSE06's bands with spin–orbit coupling, as our own script fitted them to its levels and r²SCAN's", "program": "The DFT code and BoltzTraP2 26.3.1", "known_error": "In our tests on five undoped semimetals at 300 K, it had the wrong sign in two, and missed the measured coefficients by 8 to 79 μV/K, while it gave another, Fe₂VAl, a false gap of about 1 eV. In later tests with the DFT code on ScAs and WSi₂, whose bands overlap by over 1 eV, it had the right signs, and missed their small coefficients by up to 7 μV/K. In our tests on 16 doped crystals with gaps under 1 eV in r²SCAN, it missed 66 measured coefficients by 20 μV/K in the median, and nine in ten by under 70."}, "notes": ["BoltzTraP2 interpolated the bands from 203 k-points that symmetry leaves distinct, and misses further points near the edges by about 15 meV.", "The undoped values hang on the gap, and the coefficient above all on the assumption that electrons and holes have the same relaxation time.", "Each mass is that of one parabolic band with as many holes and the same conductivity or Seebeck coefficient. Those are of the holes alone, and count the undoped crystal's own among them.", "The values without an axis are for grains of all orientations side by side.", "While one sign of carrier conducts, the coefficient depends on how the relaxation time changes with energy, and not on its length. The second set of values has scattering in proportion to the density of states, which in doped crystals missed measurements by more, nearly always falling short, and sometimes had the wrong sign.", "Doping only moves the Fermi level in the static crystal's bands, which is crude at 10²¹ per cm³. Phonon drag and polarons are left out, and whether the crystal can be so doped or so heated isn't calculated."], "caution": "Some of these results are doubtful; see the notes after them.", "structure": {"cell": {"a": 4.311, "c": 21.274}, "sites": [["Hg", "3a", 0, 0, 0], ["In", "3a", 0, 0, 0.4926], ["As", "3a", 0, 0, 0.1207], ["Se", "3a", 0, 0, 0.6159]], "relaxed_in": "r²SCAN+rVV10", "starting_structure": "a calculated one, made by putting other elements into a structure from the Materials Project or the Crystallography Open Database and relaxing it with the learned potential PET-OMat"}, "values": {"seebeck_coefficient_microvolt_per_K": null}, "ground_state": {"method": "r²SCAN+rVV10", "program": "dft", "energy_above_hull_meV_per_atom": 24, "magnetic_order": "none"}, "notes_on_the_results": {"notes": ["The interpolation misses further points near the edges by about 15 meV, which is more than our check allows. So the figures are only a guide, and aren't counted as this crystal's values.", "The bands are r²SCAN's, corrected by a fit to HSE06's own levels at 82 k-points. Near the edges the fit misses a point that is left out of it by about 29 meV, on average.", "The bands have a gap of 0.09 eV, against next to no gap or overlap in r²SCAN with spin–orbit coupling. A narrow gap or an overlap can change much with the method, and these results with it.", "Within 0.3 eV of their top, the valence bands have maxima at Γ (one valley, 0.01 eV lower). Near the valence band's top the fit misses one of HSE06's own levels by 57 meV, so a valley there may be only the fit's, and the holes' masses and coefficients may be well off.", "If the real crystal has a gap, even HSE06 may leave it too narrow or closed, since the structure was relaxed without one, which can move the bonds that set it.", "The undoped crystal's own electrons and holes change the coefficient by 10 μV/K or more up to 10¹⁸ per cm³ at 300 K, up to 10¹⁹ at 600 K and up to 10¹⁹ at 900 K, and the second set's often at heavier doping and lower temperature too. Those values, of which some even have their sign reversed, hang on the gap, and on giving electrons and holes the same relaxation time.", "The highest power factor is sought among the dopings of 10¹⁷ to 10²¹ per cm³ that give the coefficient the carriers' own sign, and leave the Fermi level within 0.5 eV of the gap. At 300, 600 and 900 K it is still rising at one of those limits. At 300 and 600 K its coefficient is under 100 μV/K in size, so the carriers' own conduction of heat would leave a poor thermoelectric.", "The remaining notes are on the crystal's structure and ground state.", "The ground state's bands, in r²SCAN+rVV10, touch or overlap only slightly, and that functional can close a real gap."]}, "run_times": {"this_property": ["r²SCAN single point, 2 runs (4 atoms): 4 s (108 k-points) and 31 s (2,048 k-points) on 4 vCPUs (AMD EPYC).", "r²SCAN single point with band energies, 2 runs (4 atoms, 500 k-points): 13 s (bands at 3 k-points) and 22 s (bands at 213 k-points) on 4 vCPUs (AMD EPYC).", "r²SCAN single point with band energies (4 atoms, 500 k-points, bands at 663 k-points): 14 s on 16 vCPUs (AMD EPYC).", "r²SCAN+SOC single point with band energies, 5 runs (4 atoms, 500 k-points): from 14 s (bands at 26 k-points) to 31 s (bands at 48 k-points) on 16 vCPUs, summing to 1.7 min.", "Gaussian-process model of a hybrid's correction to the bands, 5 runs: 1 to 3 s each on 4 vCPUs (AMD EPYC), summing to 9 s.", "HSE06+SOC single point with band energies, 4 runs (4 atoms, 64 k-points, light settings): from 4.4 min (bands at 17 k-points) to 5.3 min (bands at 21 k-points) on 16 vCPUs (AMD EPYC), summing to 19 min.", "BoltzTraP2, band interpolation and Boltzmann transport (4 atoms, 10 bands, 203 irreducible k-points): 24 s on 4 vCPUs (AMD EPYC).", "BoltzTraP2, band interpolation and search for valleys (4 atoms, 10 bands, 203 irreducible k-points): 19 s on 4 vCPUs (AMD EPYC).", "Together these used 5.8 vCPU-hours."]}}